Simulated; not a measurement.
{"material": "amorphous Hf₆₇Sc₃₃ oxide", "family": "amorphous high-κ oxides", "design": {"base": "Hf", "second": "Sc", "second_percent": 33, "third": null, "third_percent": 0, "fourth": null, "fourth_percent": 0, "nitrogen": 0}, "nominal_atomic_percent": {"Hf": 23.63, "O": 64.73, "Sc": 11.64}, "method": "One cell of this glass, which learned potentials quenched from the melt and DFT then relaxed. One cell's values scatter about the glass's. Springs kept the hot anions from pairing. So fast a quench leaves more disorder than a real glass has, and the composition may really crystallise or unmix. VASP then calculated the cells in r²SCAN+rVV10 at one k-point, without spin. A cell counts as relaxed if no force is over 0.15 eV/Å. A learned potential proposes how the ions follow a strain or a field, and directions in which it slides are pinned. That can leave one cell's modulus a fifth too high. The moduli are Voigt's averages, an upper bound. Neighbours are counted within 1.32 times the cation's usual distance to its three nearest anions, and their means are over the cations. The mean bond length averages each kind of bond's median. The formation energy is from the elements' crystals and molecules, whose runs had their own cutoff and k-meshes, with no correction. The electrons' responses are plain r²SCAN's. The spectrum is of independent electrons on a finer mesh, with the empty bands raised by HSE06's shift. Tauc's line is fitted where α is 30,000 to 200,000 per cm, and no gap is given where it ends well below the cells' lowest transitions. The index is at 633 nm, from ε∞ in a finite field, with that spectrum's dispersion.", "check_against_measurements": {"summary": "Against measurements on dense films and bulk glasses of oxides and oxynitrides, this method's mean error, and its root-mean-square error in a change, were: density 1% low and 5% (45 cases); Young's modulus 18% low and 21% (29 cases); index 1% high and 3% (34 cases); dielectric constant κ 3% low and 37% (76 cases); Tauc gap 13% low and 23% (31 cases, and 1 with no value). Over amorphous materials of all sorts, they were 1% high and 2% for 50 bond lengths, and 1% high and 13% for 53 coordination numbers. No formation energy or thermal conductivity was compared.", "properties": {"density": {"bar": "met", "least_change_taken_as_resolved": "12%"}, "Young's modulus": {"bar": "missed, with an error in a change of 21% (23% among films), against a bar of 11% and 64% for predicting no change", "least_change_taken_as_resolved": "26%"}, "refractive index": {"bar": "missed, with an error in a change of 4.1% among films, against a bar of 3.5% and 19% for predicting no change", "least_change_taken_as_resolved": "7%"}, "dielectric constant κ": {"bar": "missed, with an error in a change of 37% (45% among films), against a bar of 15% and 90% for predicting no change", "least_change_taken_as_resolved": "57%"}, "Tauc gap": {"bar": "missed, with an error in a change of 23%, against a bar of 9% and 39% for predicting no change", "least_change_taken_as_resolved": "26%"}, "mean bond length": {"bar": "missed, with an error in a change of 2.7% among films, against a bar of 2% and 22% for predicting no change", "least_change_taken_as_resolved": "4%"}, "mean coordination number": {"bar": "missed, with an error in a change of 13% (15% among films), against a bar of 10% and 69% for predicting no change", "least_change_taken_as_resolved": "17%"}}}, "atoms_in_the_cell": {"Hf": 24, "O": 66, "Sc": 12}, "density_g_per_cm3": 7.603, "youngs_modulus_gpa": 131.508, "mean_coordination": 6.111, "mean_bond_length_angstrom": 2.093, "formation_energy_ev_per_atom": -3.735, "static_dielectric_constant": 18.093, "refractive_index": 2.07, "tauc_gap_ev": 5.452, "bulk_modulus_gpa": 134.876, "shear_modulus_gpa": 49.162, "electronic_dielectric_constant": 4.158, "hse06_gap_between_levels_at_gamma_ev": 5.424, "failures": [], "structure_from_the_learned_potential": {"cubic_cell_side_angstrom": 10.888, "positions_angstrom": {"Hf": [[5.083, 5.341, 8.267], [1.911, 1.3, 10.682], [4.967, 3.308, 5.113], [9.018, 10.04, 6.076], [10.884, 7.005, 1.289], [7.58, 8.089, 1.779], [5.189, 2.666, 1.345], [2.475, 4.757, 10.703], [10.12, 5.133, 4.581], [6.586, 8.556, 7.49], [6.513, 6.193, 5.205], [2.273, 9.161, 1.481], [5.194, 0.447, 6.221], [2.847, 4.808, 3.084], [9.705, 9.46, 9.876], [4.607, 7.819, 10.67], [10.178, 10.842, 3.096], [1.684, 5.243, 6.336], [6.744, 0.381, 3.411], [8.286, 1.917, 0.575], [4.459, 8.214, 3.774], [0.679, 7.777, 4.177], [1.128, 7.225, 9.108], [0.303, 0.963, 8.13]], "O": [[0.97, 0.681, 3.872], [3.815, 4.56, 1.211], [3.427, 9.584, 10.631], [10.884, 6.629, 6.032], [6.3, 8.867, 0.458], [7.925, 6.111, 1.301], [4.107, 8.053, 1.732], [0.914, 5.313, 8.23], [4.268, 3.085, 3.158], [3.774, 2.069, 0.024], [8.297, 8.21, 6.254], [8.486, 0.11, 10.573], [6.189, 1.689, 4.872], [5.415, 4.871, 6.288], [0.853, 8.411, 10.85], [3.022, 9.811, 3.324], [2.927, 3.914, 5.308], [2.483, 8.193, 5.103], [0.301, 0.084, 10.02], [5.487, 10.042, 4.353], [7.707, 9.091, 9.036], [1.98, 0.3, 1.452], [9.274, 8.239, 0.595], [2.923, 6.677, 10.197], [10.751, 9.442, 5.084], [8.761, 0.419, 4.53], [4.825, 2.299, 6.966], [9.23, 3.628, 0.206], [6.363, 1.595, 10.632], [1.24, 5.035, 1.704], [0.328, 5.861, 10.547], [8.852, 5.359, 8.885], [4.121, 6.192, 3.901], [3.648, 10.095, 6.618], [10.015, 6.764, 3.223], [4.808, 8.399, 8.577], [1.707, 2.919, 3.019], [7.311, 2.124, 2.313], [10.29, 2.594, 8.396], [6.515, 7.498, 3.451], [5.265, 0.237, 8.563], [5.757, 6.294, 9.996], [1.098, 3.12, 10.733], [9.559, 3.975, 3.069], [10.005, 1.41, 1.7], [8.1, 9.934, 2.524], [5.283, 7.844, 5.817], [2.056, 8.692, 8.117], [9.737, 10.51, 7.852], [3.668, 4.107, 9.159], [2.383, 1.015, 8.764], [8.448, 5.571, 5.534], [0.211, 9.171, 2.481], [3.375, 1.186, 4.949], [6.84, 6.552, 7.452], [6.268, 3.896, 8.926], [1.721, 7.369, 2.383], [6.985, 10.397, 6.597], [6.615, 3.945, 0.817], [0.259, 3.803, 5.751], [3.266, 6.104, 7.284], [1.341, 5.703, 4.305], [1.067, 0.878, 6.352], [5.085, 0.779, 2.198], [10.181, 7.89, 8.622], [6.437, 4.52, 4.007]], "Sc": [[7.425, 5.142, 10.304], [7.658, 4.44, 2.453], [6.586, 10.503, 10.085], [0.105, 3.317, 1.784], [4.952, 2.348, 9.029], [1.502, 2.354, 5.014], [3.175, 1.038, 2.967], [3.419, 10.155, 8.696], [2.047, 10.364, 5.243], [10.372, 4.241, 9.419], [3.496, 7.997, 6.819], [9.095, 6.594, 7.322]]}}, "structure_relaxed_by_dft": {"cubic_cell_side_angstrom": 10.869, "positions_angstrom": {"Hf": [[5.062, 5.339, 8.261], [1.899, 1.292, 10.666], [4.958, 3.317, 5.103], [8.982, 10.036, 6.062], [10.862, 6.979, 1.279], [7.592, 8.072, 1.787], [5.182, 2.665, 1.34], [2.458, 4.742, 10.688], [10.098, 5.107, 4.574], [6.574, 8.534, 7.47], [6.499, 6.183, 5.205], [2.263, 9.14, 1.475], [5.185, 0.464, 6.22], [2.841, 4.809, 3.077], [9.69, 9.428, 9.844], [4.604, 7.808, 10.651], [10.173, 10.806, 3.111], [1.679, 5.242, 6.311], [6.75, 0.396, 3.417], [8.291, 1.894, 0.571], [4.455, 8.208, 3.765], [0.67, 7.759, 4.166], [1.147, 7.202, 9.082], [0.293, 0.954, 8.12]], "O": [[0.996, 0.676, 3.86], [3.798, 4.55, 1.216], [3.417, 9.567, 10.609], [10.864, 6.625, 6.0], [6.299, 8.839, 0.473], [7.953, 6.098, 1.293], [4.093, 8.031, 1.73], [0.884, 5.302, 8.193], [4.255, 3.076, 3.154], [3.756, 2.068, 0.029], [8.28, 8.196, 6.237], [8.475, 0.096, 10.554], [6.179, 1.691, 4.867], [5.38, 4.885, 6.288], [0.872, 8.375, 10.827], [3.021, 9.792, 3.328], [2.924, 3.915, 5.302], [2.47, 8.174, 5.099], [0.306, 0.065, 10.002], [5.495, 10.017, 4.335], [7.691, 9.075, 9.023], [1.977, 0.299, 1.457], [9.27, 8.226, 0.589], [2.932, 6.654, 10.172], [10.705, 9.44, 5.041], [8.747, 0.45, 4.522], [4.82, 2.315, 6.958], [9.191, 3.624, 0.196], [6.361, 1.606, 10.618], [1.23, 5.025, 1.694], [0.346, 5.836, 10.514], [8.84, 5.36, 8.871], [4.113, 6.178, 3.909], [3.646, 10.078, 6.601], [9.991, 6.751, 3.211], [4.799, 8.392, 8.568], [1.698, 2.925, 3.026], [7.3, 2.134, 2.296], [10.243, 2.578, 8.378], [6.507, 7.469, 3.442], [5.258, 0.243, 8.54], [5.755, 6.294, 9.978], [1.079, 3.11, 10.715], [9.543, 3.966, 3.058], [9.994, 1.403, 1.713], [8.111, 9.914, 2.532], [5.278, 7.834, 5.81], [2.047, 8.698, 8.095], [9.713, 10.483, 7.836], [3.649, 4.094, 9.136], [2.37, 1.019, 8.742], [8.432, 5.559, 5.523], [0.228, 9.146, 2.463], [3.381, 1.193, 4.956], [6.835, 6.537, 7.448], [6.257, 3.896, 8.911], [1.721, 7.34, 2.382], [6.974, 10.381, 6.582], [6.558, 3.99, 0.833], [0.26, 3.795, 5.752], [3.233, 6.116, 7.304], [1.323, 5.682, 4.286], [1.056, 0.866, 6.338], [5.092, 0.776, 2.198], [10.178, 7.867, 8.598], [6.422, 4.508, 4.01]], "Sc": [[7.415, 5.138, 10.292], [7.638, 4.428, 2.449], [6.576, 10.484, 10.073], [0.11, 3.303, 1.792], [4.943, 2.353, 9.012], [1.503, 2.346, 5.015], [3.18, 1.028, 2.969], [3.41, 10.147, 8.678], [2.045, 10.338, 5.238], [10.354, 4.232, 9.392], [3.494, 7.991, 6.808], [9.086, 6.582, 7.306]]}}, "run_times": ["melt and quench on the learned potential PET-MAD-S 1.6 (with VASP's single points, to correct its pressure), 6 runs (102 atoms): 8,802 to 13,677 s each on 4 vCPUs (AMD EPYC).", "r²SCAN+rVV10 relaxation in VASP, 6 runs (102 atoms): 523 to 1,568 s each on 16 vCPUs (AMD EPYC).", "r²SCAN response to a field in VASP, 4 runs (102 atoms): 1,447 to 3,834 s each on 16 vCPUs (AMD EPYC, Intel Xeon).", "r²SCAN+rVV10 force constants in VASP, 4 runs (102 atoms): 661 to 1,668 s each on 16 vCPUs (AMD EPYC, Intel Xeon).", "r²SCAN+rVV10 elastic constants in VASP, 6 runs (102 atoms): 1,134 to 1,996 s each on 16 vCPUs (AMD EPYC, Intel Xeon).", "HSE06 levels in VASP, 4 runs (102 atoms): 347 to 518 s each on 16 vCPUs (AMD EPYC).", "r²SCAN optical spectrum in VASP, 4 runs (102 atoms): 927 to 1,061 s each on 16 vCPUs (AMD EPYC)."]}